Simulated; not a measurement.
{"material": "PtBi on 4H-SiC(0001)", "family": "contacts to silicon carbide", "design": {"semiconductor": "4H-SiC", "face": "(0001)", "contact": "PtBi"}, "name": "PtBi on 4H-SiC(0001)", "semiconductor": "4H-SiC", "semiconductor_face": "(0001)", "contact": "PtBi", "contact_structure": "relaxed from COD 9008911", "contact_space_group": "P6_3/mmc", "spin": "none, so any magnetic order is left out", "terminating_element": null, "segregated_element": null, "method": "Periodic cells of alternating semiconductor and contact, each with two interfaces and its own orientation of the contact, which takes the strain. The learned potential PET-MAD chose each cell's endings and arrangement. Our DFT code then relaxed all but the semiconductor's middle in r²SCAN (PAW, 480 eV). A barrier joins r²SCAN's Fermi level to the bulk's HSE06 band edges through the electrostatic potential in that middle, with spin–orbit coupling in the valence edge. It is the named face's, and the interface energy is the mean of that face's and the opposite one's. The interface energy is against the bulk semiconductor and the strained contact, whose strain energy is the learned potential's, at the chemical potentials given, which are in the middle of any range that is left free, and against the pure element for any added atoms. That with no reservoir has each cell at the potentials that favour it least, of those that the two crystals allow. A relaxation has settled once its forces are under 0.12 eV/Å and the next step promises under 0.03 eV, or once they are under 0.35 eV/Å and two steps have gained under 0.03 eV.", "check_against_measurements": {"summary": "This method failed its comparison with measurements on such contacts. Against 8 published barriers of cleanly laid or reacted contacts on bare 6H-SiC, it was 0.39 eV off (root mean square), and 0.18 eV too high on average. Seven more, on oxygen-covered 3C-SiC, were 0.71 eV too low. Over all 15, the difference between two contacts was 0.51 eV off, which is worse than the 0.41 eV of predicting none, and had the right sign in only 12 of 23 pairs that differ by 0.2 eV or more. Most compounds, and interface energies, are unchecked. The calculated gaps are 0.11 to 0.14 eV under the measured ones in Hara's thesis (Kyoto University). So these values are this method's, and aren't known to be a real contact's.", "properties": {}}, "notes": ["on this polar face the barrier is rough, as the potential's slope in the semiconductor's middle is followed in a straight line to the face", "every interface is clean and at 0 K; the search lets the outer 3 to 4 Å of each crystal mix, which for a reactive metal can take up most or all of the contact, as that may be only 11 Å thick", "the search is short and can miss the lowest arrangement, and the barriers have no image lowering or band bending", "the k-mesh is shifted to leave out the zone's centre, so states at a band's very edge aren't sampled; a negative barrier means that the Fermi level lies in the band, and its size is rough", "VASP supplied the band edges' small steps from the k-mesh to the true extrema, and the spin–orbit shift", "the search could add or remove outer atoms, so the element that meets the contact needn't be the one that usually ends this face"], "electron_barrier_eV": 1.68, "hole_barrier_eV": 1.46, "hse06_band_gap_eV": 3.14, "interface_energy_J_per_m2": 0.69, "interface_energy_with_no_reservoir_J_per_m2": 1.33, "values_are": "means over the cells", "cells_without_a_result": 0, "barrier_standard_error_eV": 0.19, "barrier_standard_error_is": "from the 0.27 eV by which such a contact's cells usually scatter", "chemical_potentials_against_the_elements_eV": {"Si": -0.36, "C": -0.36, "Pt": -0.28, "Bi": -0.28}, "cells": [{"contact_face": "(10-10)", "contact_strains_percent": [5.4, -4.0], "area_angstrom2": 49.2, "formula": "C48Bi12Pt18Si55", "electron_barrier_eV": 1.67, "hole_barrier_eV": 1.46, "interface_energy_J_per_m2": 0.68, "rough_electron_barrier_at_the_opposite_face_eV": 1.1, "k_mesh": [6, 4, 1], "largest_force_eV_per_angstrom": 0.117, "relaxation_settled": true, "thickest_mixed_layer_angstrom": 0.0, "contact_atoms": 30, "contact_atoms_over_3.6_angstrom_from_the_semiconductors": 17, "structure_from_the_learned_potential": {"lattice_angstrom": [[0.0, 5.327, 0.0], [-9.227, 0.0, 0.0], [-2.288, 2.221, 35.756]], "species": ["Bi", "Bi", "Bi", "Bi", "Pt", "Pt", "Pt", "Pt", "Pt", "Si", "Si", "Si", "Si", "Si", "Si", "C", "C", "C", "C", "C", "C", "Si", "Si", "Si", "Si", "Si", "Si", "C", "C", "C", "C", "C", "C", "Si", "Si", "Si", "Si", "Si", "Si", "C", "C", "C", "C", "C", "C", "Si", "Si", "Si", "Si", "Si", "Si", "C", "C", "C", "C", "C", "C", "Si", "Si", "Si", "Si", "Si", "Si", "C", "C", "C", "C", "C", "C", "Si", "Si", "Si", "Si", "Si", "Si", "C", "C", "C", "C", "C", "C", "Si", "Si", "Si", "Si", "Si", "Si", "C", "C", "C", "C", "C", "C", "Si", "Si", "Si", "Si", "Si", "Si", "C", "C", "C", "C", "C", "C", "Si", "Si", "Si", "Si", "Si", "Si", "Si", "Pt", "Pt", "Pt", "Pt", "Pt", "Bi", "Bi", "Bi", "Bi", "Pt", "Pt", "Pt", "Pt", "Bi", "Bi", "Bi", "Bi", "Pt", "Pt", "Pt", "Pt"], "cartesian_positions_angstrom": [[-6.895, 0.865, -13.952], [-2.345, 0.864, -13.959], [-9.23, 3.472, -13.014], [-4.614, 3.378, -12.866], [-7.213, 2.524, -11.324], [-2.002, 2.533, -11.307], [-3.054, 5.213, -11.114], [-6.174, 5.201, -11.109], [-9.212, 0.396, -11.119], [-1.324, 4.316, -9.801], [-7.899, 4.299, -9.794], [-9.229, 2.214, -9.756], [-4.607, 4.202, -9.714], [-5.781, 1.752, -9.686], [-3.45, 1.763, -9.682], [-1.532, 4.437, -7.906], [-7.695, 4.435, -7.902], [-9.228, 1.803, -7.896], [-4.614, 4.428, -7.853], [-3.083, 1.766, -7.847], [-6.147, 1.765, -7.849], [-7.697, 0.887, -7.277], [-1.531, 0.888, -7.276], [-6.161, 3.547, -7.238], [-3.065, 3.548, -7.239], [-9.228, 3.562, -7.223], [-4.614, 0.874, -7.203], [-9.227, 3.554, -5.344], [-1.533, 0.886, -5.372], [-6.157, 3.552, -5.35], [-7.694, 0.886, -5.373], [-3.07, 3.553, -5.35], [-4.613, 0.884, -5.328], [-7.691, 4.443, -4.719], [-9.228, 1.774, -4.725], [-4.614, 4.435, -4.715], [-6.158, 1.773, -4.72], [-1.535, 4.443, -4.719], [-3.069, 1.774, -4.72], [-7.69, 4.44, -2.836], [-9.227, 1.776, -2.836], [-4.614, 4.44, -2.836], [-6.152, 1.776, -2.836], [-1.538, 4.44, -2.836], [-3.076, 1.776, -2.836], [-6.152, 5.327, -2.205], [-7.69, 2.664, -2.205], [-3.076, 5.327, -2.205], [-4.614, 2.664, -2.205], [0.0, 0.0, -2.205], [-1.538, 2.664, -2.205], [-6.152, 5.327, -0.312], [-7.69, 2.664, -0.312], [-3.076, 5.327, -0.312], [-4.614, 2.664, -0.312], [0.0, 0.0, -0.312], [-1.538, 2.664, -0.312], [-7.69, 4.44, 0.312], [-9.227, 1.776, 0.312], [-4.614, 4.44, 0.312], [-6.152, 1.776, 0.312], [-1.538, 4.44, 0.312], [-3.076, 1.776, 0.312], [-7.69, 4.44, 2.199], [-9.227, 1.776, 2.199], [-4.614, 4.44, 2.199], [-6.152, 1.776, 2.199], [-1.538, 4.44, 2.199], [-3.076, 1.776, 2.199], [-9.227, 3.552, 2.83], [-1.538, 0.888, 2.83], [-6.152, 3.552, 2.83], [-7.69, 0.888, 2.83], [-3.076, 3.552, 2.83], [-4.614, 0.888, 2.83], [-9.227, 3.554, 4.722], [-1.542, 0.893, 4.727], [-6.148, 3.552, 4.724], [-7.684, 0.892, 4.727], [-3.079, 3.552, 4.724], [-4.614, 0.886, 4.73], [-7.685, 4.44, 5.341], [-9.227, 1.777, 5.346], [-4.613, 4.436, 5.358], [-6.144, 1.78, 5.357], [-1.542, 4.441, 5.34], [-3.083, 1.78, 5.357], [-1.545, 4.438, 7.224], [-7.682, 4.437, 7.224], [-9.227, 1.771, 7.235], [-3.088, 1.787, 7.253], [-6.138, 1.785, 7.254], [-4.612, 4.439, 7.256], [-9.227, 5.309, 7.839], [-7.684, 2.663, 7.859], [-1.541, 2.664, 7.859], [-3.074, 0.01, 7.868], [-6.151, 0.009, 7.868], [-4.614, 2.676, 7.932], [-9.228, 5.267, 9.72], [-3.065, 0.024, 9.753], [-6.161, 0.024, 9.752], [-1.532, 2.654, 9.754], [-7.695, 2.654, 9.754], [-4.614, 2.697, 9.903], [-9.227, 1.727, 10.319], [-7.67, 4.42, 10.397], [-1.555, 4.42, 10.4], [-4.613, 4.53, 10.439], [-3.044, 1.783, 10.485], [-6.182, 1.783, 10.485], [-9.218, 0.754, 12.466], [-4.611, 0.128, 12.589], [-7.322, 4.592, 12.727], [-1.894, 4.6, 12.731], [-2.382, 1.894, 12.772], [-6.841, 1.887, 12.773], [-4.609, 3.071, 13.935], [-9.221, 3.066, 14.161], [-6.925, 0.395, 15.48], [-2.294, 0.4, 15.474], [0.019, 4.392, 16.711], [-4.613, 4.383, 16.557], [0.006, 1.724, 16.74], [-4.625, 1.727, 16.63], [-6.9, 3.043, 17.875], [-2.321, 3.058, 17.825], [0.012, 0.4, 19.24], [-4.622, 0.396, 19.172], [-2.321, 4.429, 20.275], [-6.898, 4.376, 20.377], [-2.336, 1.803, 20.38], [-6.902, 1.732, 20.49]]}, "structure_relaxed_in_r2scan": {"lattice_angstrom": [[0.0, 5.327, 0.0], [-9.227, 0.0, 0.0], [-2.291, 2.289, 35.775]], "species": ["Bi", "Bi", "Bi", "Bi", "Pt", "Pt", "Pt", "Pt", "Pt", "Si", "Si", "Si", "Si", "Si", "Si", "C", "C", "C", "C", "C", "C", "Si", "Si", "Si", "Si", "Si", "Si", "C", "C", "C", "C", "C", "C", "Si", "Si", "Si", "Si", "Si", "Si", "C", "C", "C", "C", "C", "C", "Si", "Si", "Si", "Si", "Si", "Si", "C", "C", "C", "C", "C", "C", "Si", "Si", "Si", "Si", "Si", "Si", "C", "C", "C", "C", "C", "C", "Si", "Si", "Si", "Si", "Si", "Si", "C", "C", "C", "C", "C", "C", "Si", "Si", "Si", "Si", "Si", "Si", "C", "C", "C", "C", "C", "C", "Si", "Si", "Si", "Si", "Si", "Si", "C", "C", "C", "C", "C", "C", "Si", "Si", "Si", "Si", "Si", "Si", "Si", "Pt", "Pt", "Pt", "Pt", "Pt", "Bi", "Bi", "Bi", "Bi", "Pt", "Pt", "Pt", "Pt", "Bi", "Bi", "Bi", "Bi", "Pt", "Pt", "Pt", "Pt"], "cartesian_positions_angstrom": [[-6.903, 0.826, -14.028], [-2.35, 0.813, -14.044], [-9.231, 3.474, -13.018], [-4.601, 3.386, -12.887], [-7.211, 2.537, -11.307], [-2.007, 2.549, -11.297], [-2.967, 5.209, -11.093], [-6.251, 5.186, -11.092], [-9.213, 0.409, -11.099], [-1.293, 4.295, -9.772], [-7.928, 4.282, -9.768], [-9.231, 2.22, -9.751], [-4.603, 4.286, -9.732], [-5.777, 1.725, -9.7], [-3.458, 1.747, -9.699], [-1.529, 4.435, -7.888], [-7.697, 4.432, -7.885], [-9.228, 1.809, -7.89], [-4.613, 4.435, -7.854], [-3.089, 1.773, -7.854], [-6.142, 1.771, -7.856], [-7.694, 0.89, -7.284], [-1.536, 0.893, -7.285], [-6.159, 3.55, -7.242], [-3.067, 3.552, -7.242], [-9.228, 3.562, -7.207], [-4.615, 0.88, -7.203], [-9.229, 3.556, -5.33], [-1.536, 0.891, -5.37], [-6.155, 3.556, -5.349], [-7.692, 0.889, -5.37], [-3.071, 3.556, -5.349], [-4.615, 0.886, -5.325], [-7.69, 4.446, -4.722], [-9.227, 1.774, -4.728], [-4.613, 4.438, -4.717], [-6.159, 1.778, -4.724], [-1.538, 4.448, -4.721], [-3.07, 1.778, -4.725], [-7.69, 4.44, -2.836], [-9.227, 1.776, -2.836], [-4.614, 4.44, -2.836], [-6.152, 1.776, -2.836], [-1.538, 4.44, -2.836], [-3.076, 1.776, -2.836], [-6.152, 5.327, -2.205], [-7.69, 2.664, -2.205], [-3.076, 5.327, -2.205], [-4.614, 2.664, -2.205], [0.0, 0.0, -2.205], [-1.538, 2.664, -2.205], [-6.152, 5.327, -0.312], [-7.69, 2.664, -0.312], [-3.076, 5.327, -0.312], [-4.614, 2.664, -0.312], [0.0, 0.0, -0.312], [-1.538, 2.664, -0.312], [-7.69, 4.44, 0.312], [-9.227, 1.776, 0.312], [-4.614, 4.44, 0.312], [-6.152, 1.776, 0.312], [-1.538, 4.44, 0.312], [-3.076, 1.776, 0.312], [-7.69, 4.44, 2.199], [-9.227, 1.776, 2.199], [-4.614, 4.44, 2.199], [-6.152, 1.776, 2.199], [-1.538, 4.44, 2.199], [-3.076, 1.776, 2.199], [-9.227, 3.552, 2.83], [-1.538, 0.888, 2.83], [-6.152, 3.552, 2.83], [-7.69, 0.888, 2.83], [-3.076, 3.552, 2.83], [-4.614, 0.888, 2.83], [-9.226, 3.552, 4.719], [-1.54, 0.889, 4.723], [-6.148, 3.551, 4.72], [-7.684, 0.89, 4.723], [-3.078, 3.551, 4.719], [-4.612, 0.886, 4.727], [-7.685, 4.439, 5.344], [-9.226, 1.775, 5.348], [-4.612, 4.436, 5.358], [-6.145, 1.78, 5.357], [-1.54, 4.439, 5.344], [-3.079, 1.78, 5.357], [-1.541, 4.436, 7.221], [-7.681, 4.436, 7.222], [-9.224, 1.77, 7.231], [-3.081, 1.784, 7.248], [-6.141, 1.784, 7.249], [-4.611, 4.437, 7.248], [-9.225, 5.308, 7.85], [-7.688, 2.664, 7.867], [-1.534, 2.663, 7.865], [-3.072, 0.006, 7.865], [-6.151, 0.006, 7.865], [-4.61, 2.672, 7.923], [-9.224, 5.283, 9.726], [-3.065, 0.019, 9.744], [-6.155, 0.017, 9.744], [-1.526, 2.66, 9.756], [-7.693, 2.661, 9.761], [-4.609, 2.688, 9.884], [-9.224, 1.738, 10.344], [-7.67, 4.432, 10.406], [-1.551, 4.427, 10.398], [-4.609, 4.516, 10.423], [-3.042, 1.778, 10.471], [-6.173, 1.775, 10.466], [-9.243, 0.788, 12.494], [-4.627, 0.128, 12.552], [-7.356, 4.625, 12.75], [-1.883, 4.592, 12.737], [-2.454, 1.89, 12.765], [-6.787, 1.93, 12.748], [-4.61, 3.116, 13.93], [-9.235, 3.061, 14.146], [-6.929, 0.352, 15.509], [-2.309, 0.375, 15.497], [0.005, 4.373, 16.767], [-4.606, 4.393, 16.588], [0.016, 1.715, 16.705], [-4.65, 1.746, 16.594], [-6.902, 3.054, 17.873], [-2.33, 3.01, 17.83], [0.008, 0.408, 19.244], [-4.62, 0.377, 19.171], [-2.29, 4.382, 20.311], [-6.916, 4.348, 20.419], [-2.359, 1.737, 20.332], [-6.894, 1.695, 20.415]]}}, {"contact_face": "(10-10)", "contact_strains_percent": [-4.0, -6.3], "area_angstrom2": 65.5, "formula": "C64Bi18Pt24Si73", "electron_barrier_eV": 1.69, "hole_barrier_eV": 1.45, "interface_energy_J_per_m2": 0.69, "rough_electron_barrier_at_the_opposite_face_eV": 1.48, "k_mesh": [6, 2, 1], "largest_force_eV_per_angstrom": 0.062, "relaxation_settled": true, "thickest_mixed_layer_angstrom": 0.1, "contact_atoms": 42, "contact_atoms_over_3.6_angstrom_from_the_semiconductors": 25, "structure_from_the_learned_potential": {"lattice_angstrom": [[0.0, 5.327, 0.0], [-12.303, 0.0, 0.0], [-5.488, 2.569, 36.479]], "species": ["Bi", "Bi", "Bi", "Bi", "Bi", "Bi", "Pt", "Pt", "Pt", "Pt", "Pt", "Pt", "Si", "Si", "Si", "Si", "Si", "Si", "Si", "C", "C", "C", "C", "C", "C", "C", "C", "Si", "Si", "Si", "Si", "Si", "Si", "Si", "Si", "C", "C", "C", "C", "C", "C", "C", "C", "Si", "Si", "Si", "Si", "Si", "Si", "Si", "Si", "C", "C", "C", "C", "C", "C", "C", "C", "Si", "Si", "Si", "Si", "Si", "Si", "Si", "Si", "C", "C", "C", "C", "C", "C", "C", "C", "Si", "Si", "Si", "Si", "Si", "Si", "Si", "Si", "C", "C", "C", "C", "C", "C", "C", "C", "Si", "Si", "Si", "Si", "Si", "Si", "Si", "Si", "C", "C", "C", "C", "C", "C", "C", "C", "Si", "Si", "Si", "Si", "Si", "Si", "Si", "Si", "C", "C", "C", "C", "C", "C", "C", "C", "Si", "Si", "Si", "Si", "Si", "Si", "Si", "Si", "C", "C", "C", "C", "C", "C", "C", "C", "Si", "Si", "Si", "Si", "Si", "Si", "Si", "Si", "Si", "Si", "Pt", "Pt", "Pt", "Pt", "Pt", "Pt", "Bi", "Bi", "Bi", "Bi", "Bi", "Bi", "Pt", "Pt", "Pt", "Pt", "Pt", "Pt", "Bi", "Bi", "Bi", "Bi", "Bi", "Bi", "Pt", "Pt", "Pt", "Pt", "Pt", "Pt"], "cartesian_positions_angstrom": [[-3.099, 0.507, -14.024], [-11.347, 0.483, -13.871], [-7.167, 0.485, -13.85], [-9.238, 3.184, -13.047], [-5.002, 3.13, -12.843], [-1.166, 3.145, -12.846], [-3.077, 4.974, -11.3], [-7.328, 2.581, -11.092], [-11.132, 2.583, -11.086], [-0.048, 5.268, -11.048], [-6.103, 5.263, -11.039], [-3.077, 2.185, -9.902], [-9.227, 1.718, -9.889], [-10.492, 4.494, -9.808], [-7.963, 4.494, -9.806], [-5.595, 1.797, -9.691], [-0.562, 1.795, -9.691], [-1.608, 4.167, -9.673], [-4.54, 4.163, -9.67], [-9.228, 1.779, -7.961], [-10.761, 4.438, -7.919], [-7.694, 4.437, -7.918], [-6.104, 1.762, -7.869], [-0.051, 1.762, -7.87], [-1.553, 4.437, -7.826], [-4.599, 4.437, -7.824], [-3.076, 1.775, -7.78], [-10.778, 0.893, -7.302], [-7.678, 0.893, -7.301], [-12.303, 3.546, -7.258], [-6.151, 3.546, -7.257], [-9.228, 3.549, -7.276], [-4.591, 0.879, -7.204], [-1.561, 0.878, -7.203], [-3.076, 3.53, -7.178], [-12.296, 3.553, -5.36], [-1.537, 0.882, -5.321], [-9.227, 3.548, -5.375], [-10.764, 0.891, -5.388], [-6.158, 3.553, -5.36], [-7.691, 0.891, -5.387], [-3.075, 3.554, -5.306], [-4.614, 0.883, -5.322], [-10.762, 4.443, -4.736], [-12.298, 1.775, -4.728], [-7.693, 4.442, -4.735], [-9.227, 1.774, -4.739], [-4.618, 4.437, -4.71], [-6.157, 1.776, -4.728], [-1.532, 4.437, -4.71], [-3.076, 1.773, -4.705], [-10.765, 4.44, -2.836], [-12.303, 1.776, -2.836], [-7.69, 4.44, -2.836], [-9.227, 1.776, -2.836], [-4.614, 4.44, -2.836], [-6.152, 1.776, -2.836], [-1.538, 4.44, -2.836], [-3.076, 1.776, -2.836], [-9.227, 5.327, -2.205], [-10.765, 2.664, -2.205], [-6.152, 5.327, -2.205], [-7.69, 2.664, -2.205], [-3.076, 5.327, -2.205], [-4.614, 2.664, -2.205], [0.0, 0.0, -2.205], [-1.538, 2.664, -2.205], [-9.227, 5.327, -0.312], [-10.765, 2.664, -0.312], [-6.152, 5.327, -0.312], [-7.69, 2.664, -0.312], [-3.076, 5.327, -0.312], [-4.614, 2.664, -0.312], [0.0, 0.0, -0.312], [-1.538, 2.664, -0.312], [-10.765, 4.44, 0.312], [-12.303, 1.776, 0.312], [-7.69, 4.44, 0.312], [-9.227, 1.776, 0.312], [-4.614, 4.44, 0.312], [-6.152, 1.776, 0.312], [-1.538, 4.44, 0.312], [-3.076, 1.776, 0.312], [-10.765, 4.44, 2.199], [-12.303, 1.776, 2.199], [-7.69, 4.44, 2.199], [-9.227, 1.776, 2.199], [-4.614, 4.44, 2.199], [-6.152, 1.776, 2.199], [-1.538, 4.44, 2.199], [-3.076, 1.776, 2.199], [-12.303, 3.552, 2.83], [-1.538, 0.888, 2.83], [-9.227, 3.552, 2.83], [-10.765, 0.888, 2.83], [-6.152, 3.552, 2.83], [-7.69, 0.888, 2.83], [-3.076, 3.552, 2.83], [-4.614, 0.888, 2.83], [-12.298, 3.553, 4.723], [-1.54, 0.891, 4.722], [-9.226, 3.548, 4.728], [-10.761, 0.889, 4.725], [-6.153, 3.554, 4.726], [-7.687, 0.885, 4.732], [-3.076, 3.556, 4.719], [-4.616, 0.891, 4.729], [-10.758, 4.444, 5.349], [-12.303, 1.774, 5.34], [-7.693, 4.434, 5.359], [-9.221, 1.77, 5.359], [-4.616, 4.439, 5.348], [-6.154, 1.783, 5.359], [-1.535, 4.44, 5.336], [-3.079, 1.784, 5.344], [-1.533, 4.437, 7.218], [-12.304, 1.769, 7.227], [-4.615, 4.443, 7.235], [-3.079, 1.792, 7.233], [-10.754, 4.446, 7.24], [-7.697, 4.431, 7.254], [-9.221, 1.764, 7.255], [-6.158, 1.794, 7.256], [-3.068, 0.012, 7.832], [-10.762, 2.665, 7.834], [-6.162, 0.011, 7.852], [-1.532, 2.665, 7.856], [-12.302, 5.316, 7.856], [-4.616, 2.671, 7.893], [-9.217, 5.321, 7.916], [-7.703, 2.664, 7.92], [-3.054, 0.026, 9.696], [-10.776, 2.668, 9.698], [-6.164, 0.025, 9.709], [-1.518, 2.659, 9.764], [-12.308, 5.29, 9.756], [-4.612, 2.68, 9.83], [-7.731, 2.653, 9.853], [-9.206, 5.305, 9.853], [-4.617, 4.504, 10.321], [-12.272, 1.749, 10.35], [-1.582, 4.423, 10.392], [-3.046, 1.782, 10.425], [-10.766, 4.41, 10.447], [-6.172, 1.769, 10.466], [-9.313, 1.764, 10.462], [-7.615, 4.437, 10.502], [-4.435, 0.063, 12.494], [-0.431, 0.655, 12.573], [-10.649, 1.878, 12.498], [-6.617, 4.261, 12.706], [-2.169, 4.348, 12.76], [-2.659, 1.682, 12.793], [-10.833, 4.54, 12.811], [-6.286, 1.577, 12.817], [-8.626, 2.922, 13.993], [-4.488, 3.128, 14.417], [-0.353, 2.921, 14.425], [-6.584, 0.366, 15.539], [-10.608, 0.223, 15.577], [-2.432, 0.341, 15.669], [-0.32, 1.669, 16.988], [-4.53, 1.693, 16.987], [-8.649, 1.867, 16.676], [-0.365, 4.342, 17.12], [-4.55, 4.367, 17.066], [-8.568, 4.509, 17.152], [-10.589, 3.0, 18.426], [-2.45, 2.998, 18.406], [-6.603, 2.948, 18.394], [-0.393, 0.37, 19.653], [-4.495, 0.323, 19.634], [-8.592, 0.351, 19.7], [-2.463, 1.725, 20.974], [-6.523, 1.692, 21.065], [-10.655, 1.696, 21.091], [-2.437, 4.339, 21.055], [-6.499, 4.341, 21.043], [-10.702, 4.345, 21.045]]}, "structure_relaxed_in_r2scan": {"lattice_angstrom": [[0.0, 5.327, 0.0], [-12.303, 0.0, 0.0], [-5.526, 2.507, 36.531]], "species": ["Bi", "Bi", "Bi", "Bi", "Bi", "Bi", "Pt", "Pt", "Pt", "Pt", "Pt", "Pt", "Si", "Si", "Si", "Si", "Si", "Si", "Si", "C", "C", "C", "C", "C", "C", "C", "C", "Si", "Si", "Si", "Si", "Si", "Si", "Si", "Si", "C", "C", "C", "C", "C", "C", "C", "C", "Si", "Si", "Si", "Si", "Si", "Si", "Si", "Si", "C", "C", "C", "C", "C", "C", "C", "C", "Si", "Si", "Si", "Si", "Si", "Si", "Si", "Si", "C", "C", "C", "C", "C", "C", "C", "C", "Si", "Si", "Si", "Si", "Si", "Si", "Si", "Si", "C", "C", "C", "C", "C", "C", "C", "C", "Si", "Si", "Si", "Si", "Si", "Si", "Si", "Si", "C", "C", "C", "C", "C", "C", "C", "C", "Si", "Si", "Si", "Si", "Si", "Si", "Si", "Si", "C", "C", "C", "C", "C", "C", "C", "C", "Si", "Si", "Si", "Si", "Si", "Si", "Si", "Si", "C", "C", "C", "C", "C", "C", "C", "C", "Si", "Si", "Si", "Si", "Si", "Si", "Si", "Si", "Si", "Si", "Pt", "Pt", "Pt", "Pt", "Pt", "Pt", "Bi", "Bi", "Bi", "Bi", "Bi", "Bi", "Pt", "Pt", "Pt", "Pt", "Pt", "Pt", "Bi", "Bi", "Bi", "Bi", "Bi", "Bi", "Pt", "Pt", "Pt", "Pt", "Pt", "Pt"], "cartesian_positions_angstrom": [[-3.065, 0.57, -14.056], [-11.346, 0.526, -13.899], [-7.099, 0.521, -13.899], [-9.232, 3.102, -13.092], [-5.006, 3.18, -12.882], [-1.126, 3.255, -12.91], [-3.071, 4.929, -11.357], [-7.318, 2.584, -11.096], [-11.136, 2.586, -11.095], [-0.02, 5.259, -11.008], [-6.126, 5.251, -11.007], [-3.081, 2.15, -9.865], [-9.228, 1.838, -9.867], [-10.482, 4.461, -9.786], [-7.975, 4.461, -9.792], [-5.594, 1.795, -9.7], [-0.556, 1.801, -9.699], [-1.635, 4.17, -9.684], [-4.51, 4.177, -9.682], [-9.229, 1.782, -7.946], [-10.76, 4.435, -7.908], [-7.697, 4.435, -7.911], [-6.102, 1.765, -7.877], [-0.052, 1.766, -7.875], [-1.559, 4.435, -7.834], [-4.595, 4.435, -7.833], [-3.078, 1.775, -7.768], [-10.782, 0.893, -7.301], [-7.675, 0.893, -7.303], [-12.308, 3.548, -7.258], [-6.149, 3.548, -7.26], [-9.228, 3.551, -7.254], [-4.596, 0.878, -7.204], [-1.559, 0.878, -7.205], [-3.076, 3.532, -7.177], [-12.3, 3.552, -5.358], [-1.538, 0.881, -5.322], [-9.228, 3.548, -5.36], [-10.766, 0.89, -5.384], [-6.156, 3.551, -5.359], [-7.69, 0.89, -5.384], [-3.076, 3.553, -5.303], [-4.615, 0.881, -5.321], [-10.765, 4.442, -4.735], [-12.299, 1.774, -4.728], [-7.691, 4.442, -4.735], [-9.228, 1.772, -4.738], [-4.618, 4.437, -4.711], [-6.157, 1.774, -4.728], [-1.534, 4.437, -4.71], [-3.076, 1.771, -4.707], [-10.765, 4.44, -2.836], [-12.303, 1.776, -2.836], [-7.69, 4.44, -2.836], [-9.227, 1.776, -2.836], [-4.614, 4.44, -2.836], [-6.152, 1.776, -2.836], [-1.538, 4.44, -2.836], [-3.076, 1.776, -2.836], [-9.227, 5.327, -2.205], [-10.765, 2.664, -2.205], [-6.152, 5.327, -2.205], [-7.69, 2.664, -2.205], [-3.076, 5.327, -2.205], [-4.614, 2.664, -2.205], [0.0, 0.0, -2.205], [-1.538, 2.664, -2.205], [-9.227, 5.327, -0.312], [-10.765, 2.664, -0.312], [-6.152, 5.327, -0.312], [-7.69, 2.664, -0.312], [-3.076, 5.327, -0.312], [-4.614, 2.664, -0.312], [0.0, 0.0, -0.312], [-1.538, 2.664, -0.312], [-10.765, 4.44, 0.312], [-12.303, 1.776, 0.312], [-7.69, 4.44, 0.312], [-9.227, 1.776, 0.312], [-4.614, 4.44, 0.312], [-6.152, 1.776, 0.312], [-1.538, 4.44, 0.312], [-3.076, 1.776, 0.312], [-10.765, 4.44, 2.199], [-12.303, 1.776, 2.199], [-7.69, 4.44, 2.199], [-9.227, 1.776, 2.199], [-4.614, 4.44, 2.199], [-6.152, 1.776, 2.199], [-1.538, 4.44, 2.199], [-3.076, 1.776, 2.199], [-12.303, 3.552, 2.83], [-1.538, 0.888, 2.83], [-9.227, 3.552, 2.83], [-10.765, 0.888, 2.83], [-6.152, 3.552, 2.83], [-7.69, 0.888, 2.83], [-3.076, 3.552, 2.83], [-4.614, 0.888, 2.83], [-12.297, 3.55, 4.722], [-1.541, 0.889, 4.719], [-9.227, 3.544, 4.728], [-10.762, 0.886, 4.724], [-6.156, 3.552, 4.724], [-7.689, 0.883, 4.732], [-3.077, 3.555, 4.715], [-4.619, 0.89, 4.727], [-10.758, 4.44, 5.351], [-12.303, 1.771, 5.341], [-7.694, 4.433, 5.36], [-9.224, 1.768, 5.361], [-4.617, 4.438, 5.344], [-6.157, 1.783, 5.358], [-1.535, 4.438, 5.334], [-3.08, 1.783, 5.342], [-1.535, 4.434, 7.211], [-12.306, 1.764, 7.225], [-4.615, 4.44, 7.228], [-3.082, 1.788, 7.227], [-10.755, 4.439, 7.24], [-7.696, 4.429, 7.254], [-9.227, 1.762, 7.26], [-6.162, 1.788, 7.253], [-3.069, 0.008, 7.829], [-10.771, 2.66, 7.845], [-6.158, 0.006, 7.854], [-1.535, 2.663, 7.847], [-12.305, 5.309, 7.856], [-4.619, 2.668, 7.886], [-9.218, 5.315, 7.918], [-7.706, 2.66, 7.917], [-3.059, 0.022, 9.692], [-10.792, 2.668, 9.719], [-6.155, 0.022, 9.713], [-1.533, 2.658, 9.747], [-12.312, 5.285, 9.748], [-4.62, 2.678, 9.819], [-7.731, 2.654, 9.855], [-9.206, 5.303, 9.859], [-4.61, 4.494, 10.323], [-12.305, 1.742, 10.343], [-1.581, 4.419, 10.383], [-3.059, 1.781, 10.407], [-10.774, 4.415, 10.456], [-6.175, 1.769, 10.455], [-9.311, 1.763, 10.453], [-7.617, 4.439, 10.493], [-4.434, 0.002, 12.504], [-0.435, 0.736, 12.555], [-10.578, 1.866, 12.503], [-6.696, 4.311, 12.707], [-2.104, 4.356, 12.744], [-2.712, 1.686, 12.769], [-10.86, 4.55, 12.829], [-6.214, 1.609, 12.809], [-8.62, 2.92, 13.996], [-4.471, 3.138, 14.425], [-0.344, 2.927, 14.401], [-6.576, 0.376, 15.557], [-10.625, 0.216, 15.608], [-2.417, 0.327, 15.659], [-0.316, 1.716, 16.948], [-4.514, 1.684, 17.01], [-8.656, 1.845, 16.7], [-0.372, 4.387, 17.228], [-4.53, 4.367, 17.102], [-8.55, 4.491, 17.147], [-10.58, 3.011, 18.45], [-2.443, 2.971, 18.441], [-6.591, 2.965, 18.408], [-0.402, 0.436, 19.681], [-4.479, 0.333, 19.662], [-8.594, 0.337, 19.698], [-2.476, 1.726, 21.116], [-6.536, 1.714, 21.015], [-10.625, 1.697, 21.098], [-2.403, 4.333, 20.976], [-6.493, 4.359, 21.049], [-10.722, 4.346, 21.004]]}}], "notes_on_the_results": {"notes": ["the search could add or remove atoms at the chemical potentials given, as if from a reservoir, and the interface energy includes what that gained; had the two crystals been their only source, with pure elements left over, the same cells would give 1.33 J/m², or less if those elements reacted in turn"]}, "run_times": ["structure search with the learned potential PET-MAD, 3 runs (133 to 212 atoms): 565 to 1,191 s each on 16 vCPUs (AMD EPYC).", "r²SCAN relaxation in our DFT code, 2 runs (133 to 179 atoms): 112 to 273 s each on 16 vCPUs (AMD EPYC).", "r²SCAN single point in our DFT code (133 atoms): 359 s on 16 vCPUs (AMD EPYC).", "r²SCAN single point in our DFT code (179 atoms): 678 s on 16 vCPUs (Intel Xeon)."]}